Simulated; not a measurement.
{"formula": "NpAsSe", "space_group": "P2_1/m", "property": "Mössbauer parameters", "of": {"nucleus": "237Np"}, "method": {"name": "r²SCAN", "program": "dft", "known_error": "In our tests its isomer shifts missed 6 measured ones by 6 mm/s on average, of a range of 92."}, "notes": ["The parameters are for atoms at rest. They are calculated with harder PAW data than usual. Velocities are for the γ ray of 59.54 keV. The coupling is eQVzz, for the ground level's tabulated quadrupole moment Q of +3886 mb (Stone, IAEA, INDC(NDS)-0833, 2021).", "The isomer shift is against NpAl₂, from the density at the nucleus by a straight line that is fitted to the measured shifts of 6 sites. So few sites, of which only one is in a metal, make the known error itself unsure. The one of Np(VI) was missed by 16 mm/s when it was left out of the fit. We haven't compared this nucleus's calculated couplings with measured ones.", "Spin–orbit coupling is left out, which can move the gradients at and beside Np. In our tests it moved some heavy elements' by next to nothing, and Bi's in Bi₂Se₃ by over half.", "The gradients are those of the magnetic state, whose order, uneven filling of the orbitals or slight distortion can give a site a gradient or an asymmetry that the structure's symmetry forbids.", "The remaining notes are on the crystal's structure and ground state.", "A partly filled 5f shell has several states in r²SCAN, and a calculation can end in one that is up to 0.1 eV per atom above the lowest, with another gap and another ranking of the magnetic orders. In our tests, r²SCAN's volumes for metals with moments on uranium, plutonium or americium ran from 6% too small to 15% too large. An order of the 5f electrons can distort a crystal far more here than it really does: in our tests it strained a cubic one by 3.5%.", "The ground state's moments on neptunium are the spins alone, without the orbital moments that spin–orbit coupling brings. The real moments on neptunium, and their order, may be quite different, and in many such metals they vanish.", "DFT can miss strong correlation in the 5f bands of neptunium, so the real states at the Fermi level may be quite different.", "r²SCAN can give a metal moments that are too large, or that the real one lacks, and can choose the wrong order."], "caution": "The crystal's structure or ground state is in some doubt; see the notes after the results.", "values": {"sites": {"Np": {"isomer_shift_mm_per_s": 23, "quadrupole_coupling_mm_per_s": null}}}, "structure": {"cell": {"a": 4.043, "b": 4.006, "c": 8.764, "beta": 90.87}, "sites": [["Np", "2e", 0.2379, 0.25, 0.2767], ["As", "2e", 0.7039, 0.25, 0.0063], ["Se", "2e", 0.2556, 0.25, 0.6294]], "relaxed_in": "r²SCAN", "starting_structure": "a calculated one from the Materials Project"}, "ground_state": {"method": "r²SCAN", "program": "dft", "energy_above_hull_meV_per_atom": 0, "magnetic_order": "antiferromagnetic"}, "notes_on_the_results": {"notes": ["At Np the calculation gives a quadrupole coupling eQVzz of +17.08 mm/s, from Vzz = +8.73 at 84° to its shortest bond (to Se) and η = 0.35, with Vzz in 10²¹ V/m².", "No quadrupole coupling is given as a value, since the f shell may be partly filled, and this calculation can't be relied on for which of its orbitals are filled.", "No hyperfine field is given, since at Np it usually comes mostly from the 5f electrons' orbital moment, which needs spin–orbit coupling.", "The remaining notes are on the crystal's structure and ground state.", "The crystal's relaxation began in space group P4/nmm with 6 atoms in the primitive cell, and didn't keep that symmetry.", "Against the structure on which the magnetic orders were first compared, the lowest one's relaxation strains the crystal by up to 1.7% and shifts atoms by up to 0.19 Å.", "The ground state's bands, in r²SCAN, touch or overlap only slightly, and that functional can close a real gap."]}, "run_times": {"this_property": ["r²SCAN single point with electric field gradients, 2 runs (12 atoms, spin-polarised, 800 eV cutoff): 7.8 min (288 k-points) and 27 min (660 k-points) on 16 vCPUs (AMD EPYC)."]}}